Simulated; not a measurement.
{"formula": "MgZnGeO4", "space_group": "P4_122", "property": "piezoelectric response", "method": {"name": "r²SCAN, from the Berry phases and stresses of strained cells, the Born charges and the vibrations at Γ, at 0 K", "program": "dft", "known_error": "In our tests of r²SCAN on three crystals like wurtzite, d₃₃ was 2 to 20% from the measured one, and a soft crystal's coefficients, or those whose electrons' and atoms' parts largely cancel, can be much further off."}, "notes": ["The coefficients are the independent ones of one domain, in Voigt's notation, with x along a and y in the plane of a and b. e is for a held strain, and d for a free crystal. Both change sign in the inverted crystal.", "The remaining notes are on the crystal's structure and ground state.", "The gap in r²SCAN is typically 20 to 30% too narrow, by our tests."], "caution": "Some of these results are doubtful; see the notes after them.", "values": {"largest_longitudinal_e_C_per_m2": 0.0, "largest_longitudinal_d_pC_per_N": 0.0, "largest_shear_d_pC_per_N": 0.3, "size_of_hydrostatic_d_pC_per_N": 0.0, "largest_longitudinal_g_mV_m_per_N": 0.0, "largest_thickness_coupling_k2_percent": 0.0, "largest_shear_thickness_coupling_k2_percent": 0.0, "largest_clamped_film_e31f_C_per_m2": 0.03, "largest_harvesting_figure_GPa": 0.01, "e_C_per_m2": {"e14": -0.03}, "d_pC_per_N": {"d14": -0.3}, "elastic_constants_GPa": {"C11": 315, "C12": 87.5, "C13": 141, "C33": 248, "C44": 117, "C66": 59.1}}, "structure": {"cell": {"a": 5.895, "c": 8.255}, "sites": [["Mg", "4a", 0, 0.2494, 0], ["Zn", "4c", 0.249, 0.249, 0.375], ["Ge", "4b", 0.5, 0.246, 0], ["O", "8d", 0.0327, 0.2676, 0.7504], ["O", "8d", 0.2679, 0.4812, 0.9809]], "relaxed_in": "r²SCAN", "starting_structure": "a calculated one from the Open Quantum Materials Database"}, "ground_state": {"method": "r²SCAN", "program": "dft", "energy_above_hull_meV_per_atom": 0, "magnetic_order": "none"}, "notes_on_the_results": {"notes": ["Its symmetry allows a shear response alone, and no longitudinal one. Of e₁₄, 0.00 comes from the electrons with the atoms held, and −0.03 from the atoms' shifts.", "A plate's most nearly longitudinal thickness vibration has a coupling k² of under 0.1%, however the plate is cut. A shear thickness vibration's k² is under 0.1% in any cut.", "In a film that its substrate holds in the plane, the transverse coefficient e₃₁,f, which is the charge on its faces for a stretch in the plane, is up to 0.03 C/m² in size, with the film's normal along (x, y, z) = (0.36, 0.93, 0.10). The harvesting figure e₃₁,f²/ε is under 0.1 GPa.", "The largest shear coefficient of any cut is 0.3 pC/N in size, with the field along any direction normal to c, and the shear in the plane normal to the field. The crystal isn't polar, so an equal pressure on all sides gives no polarisation.", "No total e here reaches 0.1 C/m², and two programs' values can differ by 0.02 C/m², so e and the figures that follow from it are rough."]}, "run_times": {"this_property": ["r²SCAN DFPT Γ-point phonons, permittivity and Born charges with their ground state (28 atoms, 36 k-points, further k-points of its own for the field's response): 67 s on 16 vCPUs (AMD EPYC).", "r²SCAN single point with Berry-phase polarisation, 3 runs (28 atoms, 75 k-points): 25 to 33 s each on 4 vCPUs (Intel Xeon), summing to 91 s.", "r²SCAN single point with Berry-phase polarisation, 2 runs (28 atoms, 75 k-points): 9 to 21 s each on 16 vCPUs (AMD EPYC).", "Together these used 32 vCPU-minutes."]}}